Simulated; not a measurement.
{"formula": "RbCeAlS4", "space_group": "P2_1/m", "property": "relaxed structure and formation energy", "method": {"name": "r²SCAN+rVV10", "program": "dft", "known_error": "On compounds with a large volume per atom in our tests, it missed measured formation enthalpies by 0.06 eV per atom and volumes by 1.7% on average. Its competing phases and elements may have used any of our builds. Put on one zero, their energies agreed within 0.13 meV per atom in nine of ten, but about one magnetic run in fifty ended in another state."}, "notes": ["A learned potential took the relaxation's first steps, and DFT finished it. No distortion of lower symmetry was looked for, except any that an order of spins or orbitals brings, so the crystal may be unstable against one.", "The hull is built from a list of measured and predicted phases of these elements, in the same method. Most of those were relaxed by a learned potential and then loosely by DFT, which in a few left the potential's cell as it was.", "A label such as S1 counts that element's sites, in the structure's order.", "The formation energy is relative to bcc Rb, fcc Ce, fcc Al and orthorhombic S₈.", "Our list of phases has no other structure of this formula, so none was compared.", "r²SCAN leaves the 4f electron of trivalent Ce at the Fermi level, which can make an insulator a metal. A partly filled 4f shell has several states in r²SCAN, and a calculation can end in one that is up to 0.1 eV per atom above the lowest."], "caution": "Some of these results are doubtful; see the notes after them.", "structure": {"cell": {"a": 6.51, "b": 6.545, "c": 8.964, "beta": 108.82}, "sites": [["Rb", "2e", 0.24, 0.25, 0.4423], ["Ce", "2e", 0.2668, 0.25, 0.9461], ["Al", "2e", 0.7236, 0.25, 0.8289], ["S", "2e", 0.9239, 0.25, 0.6719], ["S", "2e", 0.9433, 0.25, 0.0777], ["S", "4f", 0.4866, 0.5077, 0.797]], "relaxed_in": "r²SCAN+rVV10", "before_relaxation": {"source": "a calculated one from the Alexandria database", "space_group": "P2_1/m", "cell": {"a": 6.583, "b": 6.645, "c": 9.167, "beta": 108.2}, "sites": [["Rb", "2e", 0.2337, 0.25, 0.4408], ["Ce", "2e", 0.2698, 0.25, 0.9478], ["Al", "2e", 0.7301, 0.25, 0.8355], ["S", "2e", 0.9315, 0.25, 0.6809], ["S", "2e", 0.949, 0.25, 0.0778], ["S", "4f", 0.4935, 0.5054, 0.8032]]}}, "values": {"formation_energy_eV_per_atom": -1.699, "energy_above_hull_meV_per_atom": 71, "cohesive_energy_eV_per_atom": 4.73, "band_gap_eV": 0.58, "gap_is_direct": true, "least_direct_gap_eV": 0.58, "density_g_per_cm3": 3.5, "volume_Å3_per_atom": 25.82, "magnetic_order": "none", "dimensions_of_bonding": 3, "is_polar": false, "nearest_neighbours_Å": {"Al–S": 2.21, "Ce–S": 2.73, "Rb–S": 3.22}, "neighbours": {"Rb": "8 S at 3.22 to 3.57 Å [1 more S at 4.26 Å]", "Ce": "8 S (6 at 2.73 to 2.83 and 2 at 3.53 Å) and 2 Al at 3.35 and 3.46 Å [1 more S at 4.18 Å]", "Al": "4 S (1 at 2.21, 1 at 2.23 and 2 at 2.24 Å) and 1 Ce at 3.35 Å [AlS₄ tetrahedron, angles 98 to 116°]", "S1": "1 Al at 2.21 Å, 1 Ce at 2.74 Å and 3 Rb (1 at 3.35 and 2 at 3.49 Å)", "S2": "1 Al at 2.23 Å, 3 Ce (1 at 2.73 and 2 at 3.53 Å) and 1 Rb at 3.22 Å", "S3": "1 Al at 2.24 Å, 2 Ce at 2.81 and 2.83 Å and 2 Rb at 3.50 and 3.57 Å"}, "shortest_distances_of_other_pairs_Å": {"Rb–Al": 3.86}, "lowest_mixture_of_other_formulas": [{"formula": "RbAlS2", "space_group": "C2/c", "share_of_atoms": 0.476, "formation_energy_eV_per_atom": -1.541, "structure_is_from": "Alexandria"}, {"formula": "RbCe2S6", "space_group": "Immm", "share_of_atoms": 0.214, "formation_energy_eV_per_atom": -1.725, "structure_is_by_analogy": true}, {"formula": "Ce6Al3S14", "space_group": "P3", "share_of_atoms": 0.182, "formation_energy_eV_per_atom": -2.034, "structure_is_from": "Alexandria"}, {"formula": "Ce3S5", "space_group": "Pnma", "share_of_atoms": 0.127, "formation_energy_eV_per_atom": -2.321, "structure_is_by_analogy": true}], "energy_above_that_mixture_meV_per_atom": 71}, "notes_on_the_results": {"notes": ["With a gap as narrow as this crystal's, r²SCAN+rVV10 can put the wrong valley lowest, as it does in Ge.", "Through its 8 S, Ce shares edges with 4 Ce and 4 Al, and corners with 2 Ce. Through its 4 S, Al shares edges with 4 Ce. That count leaves out Rb.", "No moments survive from a start with parallel spins.", "The band gap is direct, at Γ.", "At its size, the gap in r²SCAN+rVV10 is typically 20 to 40% too narrow, by our tests, and can be under half the real one.", "Its Ce comes out tetravalent, with no moment, which is doubtful in a compound without N, O, F or Cl: in our tests Ce was trivalent in all 30 such compounds that had a gap and a measured structure, though most of their formulas ask for that. So the real crystal, if it exists, may have moments on Ce, and then a narrower gap or none, whatever the method's usual error."]}, "run_times": {"relaxation_and_ground_state": ["The learned potential PET-MAD, first guess at the structure, which DFT may not use (14 atoms): 14 s on 4 vCPUs (Intel Xeon).", "r²SCAN+rVV10 single point (14 atoms, 24 k-points, spin-polarised): 14 s on 4 vCPUs (Intel Xeon).", "r²SCAN+rVV10 single point, 2 runs (14 atoms): 10 s (128 k-points) and 10 s (120 k-points) on 16 vCPUs (Intel Xeon).", "r²SCAN+rVV10 relaxation (14 atoms, 60 k-points, 7 steps): 8 s on 16 vCPUs (AMD EPYC).", "r²SCAN+rVV10 single point with band energies, 2 runs (14 atoms, 72 k-points): 8 s (bands at 24 k-points) and 16 s (bands at 128 k-points) on 16 vCPUs (Intel Xeon).", "Together these used 16 vCPU-minutes."]}}